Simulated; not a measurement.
{"formula": "Sr2Pd2Cu", "space_group": "Immm", "property": "optical response and colour of a metal", "method": {"name": "r²SCAN", "program": "dft", "known_error": "In our tests on 21 metals, its reflectance near 633 nm missed the measured one by 4 percentage points in the median, but by 19 to 28 in copper, TiN and AuAl₂, and in an earlier test by 38 in VN."}, "notes": ["The spectrum is that of independent particles, without local fields or spin–orbit coupling. The free electrons' damping isn't calculated, but taken as 0.1 eV. The transitions between bands are smeared by 0.1 eV, and their lifetimes, which would smooth peaks and dips, are left out.", "A reflectance is a flat surface's at normal incidence, and the colour is that of its mirror reflection in daylight. They and ε are means over polarisations. The film is free-standing and has that mean ε, and the sunlight is AM1.5G. The sphere is far smaller than the wavelength, and a value for a range is a mean over photon energy.", "r²SCAN puts the filled d bands of Cu too high, so any transitions from them begin too low, in a true metal by some tenths of an eV.", "The lowest plasmon is taken as the first energy at which ε₁ rises through zero with an ε₂ under 2, or under 5 if that zero is sharp. The strongest peak of energy loss can lie far higher."], "values": {"unscreened_plasma_energy_of_free_electrons_eV": 4.22, "least_unscreened_plasma_energy_over_polarisations_eV": 3.58, "polarisation_of_plasmon_and_onset": "along a", "lowest_plasmon_eV": 7.12, "interband_onset_eV": null, "reflectance_percent": {"450 nm": 43, "550 nm": 44, "633 nm": 48, "650 nm": 48}, "permittivity_at_633_nm": {"ε1": -2.3, "ε2": 11}, "interband_ε2": {"0.5 eV": 24, "0.75 eV": 28, "1 eV": 24, "1.25 eV": 14, "1.5 eV": 13, "2 eV": 10, "3 eV": 8.9, "5 eV": 4.9}, "plasmonic_quality_−ε1/ε2_at_633_nm": 0.21, "colour_CIELAB": {"L*": 72, "a*": 3, "b*": 2, "C*": 3}, "sunlight_absorbed_by_an_opaque_piece_percent": 48, "daylight_through_a_10_nm_film_percent": 43, "width_of_hyperbolic_range_eV": 0.0, "absorption_of_a_small_sphere_in_water_um2_per_um3": {"400 to 700 nm": 23, "700 to 1350 nm": 8.9}, "mean_interband_ε2_from_800_to_2500_nm": 21}, "structure": {"cell": {"a": 4.425, "b": 5.714, "c": 9.147}, "sites": [["Sr", "4i", 0, 0, 0.3049], ["Pd", "4g", 0, 0.2462, 0], ["Cu", "2b", 0, 0.5, 0.5]], "relaxed_in": "r²SCAN", "starting_structure": "a calculated one from the Alexandria database"}, "ground_state": {"method": "r²SCAN", "program": "dft", "energy_above_hull_meV_per_atom": 0, "magnetic_order": "none"}, "notes_on_the_results": {"notes": ["The free electrons' plasma energy is 4.22 eV (4.6 along a, 4.4 along b and 3.6 along c). The plasmon is given for light polarised along a, where the crystal conducts best. With the transitions between bands, the lowest plasmon lies at 7.12 eV, where that polarisation's ε₁ rises through zero and ε₂, with the free electrons' part, is 1.4. By axis, the lowest plasmons are: 7.12 eV along a, 6.99 eV along b and none under 8 eV (a zero at 1.22 eV is too damped) along c.", "Up to 8 eV, the mean ε₂ of the transitions between bands has a local peak of 28 at 0.7 eV. For light polarised along a, the ε₂ of the transitions between bands is already over 1 at 0.3 eV, the lowest energy that is looked at, so no onset is given. A clear window, in which it stays under 1 just above the plasmon, is looked for only where the plasmon lies under 5 eV.", "At 633 nm, by axis, ε is −7.2 + 13i along a, −3.4 + 12i along b and 3.8 + 7.2i along c. Depending on the polarisation, it reflects 60% along a, 52% along b and 30% along c, a contrast of 30 points.", "The absorption of a small sphere of it in water has no strong, clear peak between 0.5 and 5 eV, but rises to 106 μm² per μm³ by 5 eV. The sphere's plasmon needs ε₁ near −3.5 and a small ε₂.", "From 1.23 eV to 4.41 eV, ε₁ is negative for one polarisation and positive for another, and that is the widest of several such stretches. But to count as hyperbolic it has to be larger in size than ε₂ in both, and no such range is 0.05 eV wide. Within that stretch it comes nearest at 4.16 eV, where ε is −2.5 + 4.9i along a, −3.0 + 4.6i along b and 5.4 + 8.5i along c."]}, "run_times": {"this_property": ["r²SCAN single point with independent-particle optics (5 atoms, 576 k-points, 288-point k-mesh for the optics, 92 bands, k·p interpolation between the k-points): 78 s on 4 vCPUs (AMD EPYC)."]}}